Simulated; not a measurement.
{"formula": "TaAl3", "space_group": "I4/mmm", "property": "relaxed structure and ground state", "method": {"name": "revPBE+D3", "program": "dft", "in_general": "The crystal is relaxed with density functional theory in a plane-wave PAW code, using revPBE+D3, with spin. That is revPBE, a GGA functional, with the D3(BJ) correction for dispersion forces. DFT starts from a learned potential's guess (PET-MAD or PET-OMat) where that lies near the starting structure, and from the starting structure too where the guess goes far. A few collinear magnetic orders are tried wherever a moment survives, and the relaxation keeps the starting symmetry unless such an order lowers it. All this is at 0 K, for perfectly ordered crystals, without zero-point energy, spin–orbit coupling or a Hubbard U."}, "values": {"volume_Å3_per_atom": 15.16, "density_g_per_cm3": 7.17, "formation_energy_eV_per_atom": -0.35, "band_gap_eV": 0.0, "magnetic_order": "none"}, "structure": {"cell": {"a": 3.796, "c": 8.415}, "sites": [["Ta", "2a", 0, 0, 0], ["Al", "2b", 0, 0, 0.5], ["Al", "4d", 0, 0.5, 0.25]], "relaxed_in": "revPBE+D3", "starting_structure": "a measured one from the Crystallography Open Database", "before_relaxation": {"space_group": "I4/mmm", "cell": {"a": 3.841, "c": 8.54}, "sites": [["Ta", "2a", 0, 0, 0], ["Al", "2b", 0, 0, 0.5], ["Al", "4d", 0, 0.5, 0.25]]}}, "measured": ["Measured at an unlisted temperature: a = 3.841 Å and c = 8.540 Å (Condron et al., Inorganic Chemistry, 2003; COD 4312726). The relaxed volume is 3.8% smaller."], "notes_on_the_results": {"notes": ["Relaxed TaAl₃: space group I4/mmm, 4 atoms in the primitive cell, 15.16 Å³ per atom, 7.17 g/cm³", "Neighbours: Ta has 12 Al (4 at 2.68 and 8 at 2.83 Å) [cuboctahedron]. Al1 has 4 Ta at 2.68 Å and 8 Al at 2.83 Å [cuboctahedron]. Al2 has 8 Al (4 at 2.68 and 4 at 2.83 Å) and 4 Ta at 2.83 Å [cuboctahedron]. The shortest Ta–Ta distance is 3.80 Å.", "Formation energy: −0.350 eV per atom, from bcc Ta (space group Im-3m) and fcc Al (space group Fm-3m).", "Magnetism: no moments survive from a start with parallel spins.", "Band gap (revPBE+D3): none, as the valence and conduction bands overlap, by at least 0.49 eV. The density of states at the Fermi level, averaged over about 0.1 eV, is 0.16 per eV per atom."]}, "run_times": {"this_calculation": ["revPBE+D3 single point, 3 runs (4 atoms): from 3 s (147 k-points, spin-polarised) to 3 s (600 k-points, light settings) on 4 vCPUs (AMD EPYC), summing to 9 s.", "revPBE+D3 relaxation (4 atoms, 600 k-points, 6 steps): 7 s on 4 vCPUs (AMD EPYC).", "revPBE+D3 relaxation (4 atoms, 3,888 k-points, 5 steps): 5 s on 16 vCPUs (AMD EPYC).", "revPBE+D3 single point with band energies, 4 runs (4 atoms, 864 k-points): from 3 s (bands at 37 k-points) to 14 s (bands at 991 k-points) on 4 vCPUs (AMD EPYC), summing to 28 s.", "s-dftd3, D3 dispersion energies at several volumes (4 atoms): 1 s on 4 vCPUs (Intel Xeon).", "Together these used 4.3 vCPU-minutes."]}}